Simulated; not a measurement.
{"formula": "CsAgSe", "space_group": "Cmcm", "property": "spin–orbit splittings at the band edges", "method": {"name": "r²SCAN with spin–orbit coupling", "program": "dft", "known_error": "In our tests on 11 semiconductors with no atom heavier than tellurium, r²SCAN's split-off energies were typically 5% under the measured ones (in Carrier and Wei, arXiv:cond-mat/0403409), while its gaps are usually too narrow, and its spin splittings have had only one test against measurement (Sakano et al., arXiv:1205.3005)."}, "notes": ["The bands, and so the gap, were made self-consistent with spin–orbit coupling, with no atom moved.", "The crystal has an inversion, which with time reversal keeps every level twofold, so no band's spins are split.", "The remaining notes are on the crystal's structure and ground state.", "r²SCAN+rVV10 puts Cu's and Ag's filled d levels too high, so such a compound's gap is typically 0.6 to 1.1 eV too narrow, and can close."], "values": {"r²SCAN_gap_without_the_coupling_eV": 2.24, "r²SCAN_gap_with_the_coupling_eV": 2.15, "valence_top_at": "Γ", "conduction_bottom_at": "Γ", "valence_spin_splitting_meV": 0, "valence_spin_splitting_coefficient_α_eV_Å": 0, "conduction_spin_splitting_meV": 0, "conduction_spin_splitting_coefficient_α_eV_Å": 0}, "structure": {"cell": {"a": 5.178, "b": 16.104, "c": 5.543}, "sites": [["Cs", "4c", 0, 0.3492, 0.25], ["Ag", "4a", 0, 0, 0], ["Se", "4c", 0, 0.128, 0.25]], "relaxed_in": "r²SCAN+rVV10", "starting_structure": "a calculated one from the Open Quantum Materials Database"}, "ground_state": {"method": "r²SCAN+rVV10", "program": "dft", "energy_above_hull_meV_per_atom": 7, "magnetic_order": "none"}, "notes_on_the_results": {"notes": ["Without the coupling, neither edge is a threefold level that lies clear of the other bands, so no split-off energy is given."]}, "run_times": {"this_property": ["r²SCAN single point, 2 runs (6 atoms): 6 s (36 k-points) and 17 s (200 k-points) on 4 vCPUs (Intel Xeon).", "r²SCAN single point with band energies, 2 runs (6 atoms, 36 k-points): 8 s (bands at 16 k-points) and 15 s (bands at 72 k-points) on 4 vCPUs (Intel Xeon).", "r²SCAN+SOC single point with band energies (6 atoms, 36 k-points, with a search for the band edges over many further k-points): 7 s on 16 vCPUs (AMD EPYC).", "Together these used 4.9 vCPU-minutes."]}}